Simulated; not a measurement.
{"formula": "Cu2ScInO4", "space_group": "P-3m1", "property": "point defect", "of": {"defect": "F on O's site", "site": ["O", "2d", "1/3", "2/3", 0.0871]}, "method": {"name": "r²SCAN supercell at one k-point, searched from several starting structures in PBEsol, corrected for its size, and set against HSE06's band edges", "program": "VASP 6.6.1, with our DFT code for the band edges and the permittivity, and pydefect 0.10.1 for the correction"}, "notes": ["Charges from +1 to −1 were calculated, in a supercell of 72 atoms whose images lie 9.8 Å apart. There, at one mean-value k-point, away from Γ, VASP relaxed eleven defect structures with PBEsol, and then, with r²SCAN, the best at each charge that the defect held. A relaxation stops, often at its first step in the second functional, once it is predicted to gain under 4 meV more in the first or 8 meV in the second, and that gain is counted. One that runs out of steps may have up to 50 meV left. The size correction (after Kumagai and Oba) uses a static permittivity of 7.3 to 12.2 by axis. Of two sites it is on the one that is lowest at a charge of +1, by 0.39 eV in PBEsol. Its other charges were started only there, and on another site its levels may differ.", "F₂ and O₂ are taken as no richer than at 1000 K and 1 bar, and all else is at 0 K.", "Only the nearest neighbours are listed, so longer bonds may be left out.", "The remaining notes are on the crystal's structure and ground state.", "r²SCAN binds monovalent Cu in oxides too weakly against divalent Cu and the metal, by about 0.1 eV for each Cu atom in our test against measurement. So it makes Cu₂O unstable against CuO and Cu, though the real one is stable.", "r²SCAN puts Cu's and Ag's filled d levels too high, so such a compound's gap is typically 0.8 to 1.5 eV too narrow, and can close."], "caution": "Some of these results are doubtful; see the notes after them.", "structure": {"cell": {"a": 3.26, "c": 11.46}, "sites": [["Cu", "2d", "1/3", "2/3", 0.2455], ["Sc", "1a", 0, 0, 0], ["In", "1b", 0, 0, 0.5], ["O", "2d", "1/3", "2/3", 0.0871], ["O", "2d", "1/3", "2/3", 0.4056]], "relaxed_in": "r²SCAN", "starting_structure": "a calculated one from the Open Quantum Materials Database"}, "values": {"host_band_gap_eV": 2.11, "stable_charges": [1, 0], "further_charges_may_be_stable": true, "transition_levels": [{"charges": "+1/0", "above_valence_band_eV": 2.04, "below_conduction_band_eV": 0.07, "kind": "shallow donor"}], "formation_energy_with_fermi_level_at_valence_band_top_eV": {"+1": 0.32, "0": 2.36}, "formation_energy_with_fermi_level_in_mid_gap_eV": 1.37, "growth_for_these_energies": {"favours_the_defect": "most", "chemical_potentials_from_elements_at_0_K_eV": {"F": -3.36, "O": -1.54}, "in_equilibrium_with": ["the phases into which the crystal would decompose, in its place", "elemental Cu", "solid CuO from the Materials Project", "solid Sc₂O₃ from the Materials Project", "solid ScOF from the Materials Project"]}}, "ground_state": {"method": "r²SCAN", "program": "our DFT code", "energy_above_hull_meV_per_atom": 19, "magnetic_order": "none"}, "notes_on_the_results": {"notes": ["Aligned by the mean electrostatic potential, HSE06's valence-band top lies 0.74 eV below r²SCAN's, and its conduction-band bottom 0.28 eV above r²SCAN's, whose gap is 1.09 eV with the supercell's settings. Unless it is said below, a deep level stays put while those edges move, so its depth changes by that edge's shift.", "The level (+1/0) is shallow: no deeper state of its electron was found by a search that began in PBEsol, and a hydrogen-like model with a calculated band mass of 0.52 free-electron masses binds it by roughly 0.067 eV.", "At a charge of +1, it has 1 Cu at 1.88 Å and 3 Sc at 2.29 Å, where O had 1 Cu at 1.82 Å and 3 Sc at 2.13 Å.", "These energies put the crystal 19 meV per atom above its competing phases of other formulas, which is within the functional's error, so it is taken as level with them, which narrows the chemical potentials' range or fixes them.", "At a charge of −1 the extra electrons spread widely from each of the search's usual starting structures that settled in PBEsol, whose conduction band lies too low. So four distorted starting structures were relaxed again at a k-point where that band lies 0.83 eV higher. None gave a settled structure with those electrons localised in the gap. A DX centre isn't ruled out."], "on_the_method": {"known_error": "Twenty donors' levels were 0.15 eV from measured ones on average, but the seven deeper than 0.1 eV were 0.4 off and the worst 1.4; formation energies were 0.5 eV off for Schottky and Frenkel pairs, nearly all in halides, and a like calculation of neutral oxygen vacancies was 0.8 eV off."}}, "run_times": {"this_property": ["Our DFT code, r²SCAN single point (8 atoms, 98 k-points): 5 s on 4 vCPUs (Intel Xeon).", "Our DFT code, HSE06 single point with band energies (8 atoms, 192 k-points, bands at 4 k-points): 53 s on 16 vCPUs (Intel Xeon).", "Our DFT code, r²SCAN single point with band energies (8 atoms, 225 k-points, bands at 4 k-points): 4 s on 4 vCPUs (Intel Xeon).", "Our DFT code, r²SCAN DFPT Γ-point phonons, permittivity and Born charges with their ground state (8 atoms, 192 k-points, further k-points of its own for the field's response): 23 s on 16 vCPUs (AMD EPYC).", "pydefect, finite-size charge corrections, 10 runs: 2 to 4 s each on 4 vCPUs, summing to 24 s.", "Its runs, timed or not, include those on the perfect crystal, and any on an element, but not those behind its hull of competing phases."]}}